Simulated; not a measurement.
{"formula": "CaPtF5", "space_group": "C2/c", "property": "band gap and magnetic moments under pressure", "method": {"name": "r²SCAN, from cells of slightly less and more volume with the shape and atoms relaxed, at 0 K", "program": "dft", "known_error": "In our tests of r²SCAN on nine mostly stiff crystals without moments, the gap's dE/d ln V was on average 1.0 eV from the measured one and its dE/dP 7 meV per GPa, though a soft crystal's error per GPa can be many times that, and those tests say nothing of a magnet's slopes."}, "notes": ["The slopes leave out spin–orbit coupling, which can change them.", "The remaining notes are on the crystal's structure and ground state.", "With spin–orbit coupling a gap in r²SCAN is usually too narrow, so it needn't be nearer the real one than the gap without.", "The magnetic orders were compared without spin–orbit coupling, which is strong on Pt, and can change which is lowest.", "r²SCAN can choose the wrong magnetic order, or give one to a crystal that really has none."], "caution": "Some of these results are doubtful; see the notes after them.", "values": {"gap_slope_with_pressure_meV_per_GPa": -20.6, "gap_slope_with_log_volume_eV": 1.53, "least_direct_gap_slope_with_log_volume_eV": 1.04, "log_moment_slope_with_log_volume": 0.6, "hydrostatic_bulk_modulus_GPa": 74.0}, "structure": {"cell": {"a": 9.304, "b": 6.436, "c": 8.348, "beta": 116.82}, "sites": [["Ca", "4e", 0, 0.4642, 0.25], ["Pt", "4a", 0, 0, 0], ["F", "4e", 0, 0.1101, 0.25], ["F", "8f", 0.0039, 0.3063, 0.971], ["F", "8f", 0.2362, 0.0074, 0.62]], "relaxed_in": "r²SCAN", "starting_structure": "a guess, made by putting other elements into another crystal's structure, and relaxing or resizing it with learned potentials"}, "ground_state": {"method": "r²SCAN", "program": "dft", "energy_above_hull_meV_per_atom": 106, "band_gap_eV": 1.42, "band_gap_with_spin_orbit_eV": 1.25, "magnetic_order": "antiferromagnetic"}, "notes_on_the_results": {"notes": ["With 2% less and more volume (steps of 0.02 in ln V), and the shape and atoms relaxed, in the same magnetic order, the pressure changes by +1.56 and −1.40 GPa, which is a bulk modulus of 74.0 GPa. Each 1% of volume changes a by 0.30%, b by 0.33% and c by 0.39%, and the angles too.", "The r²SCAN gap changes by −30 meV when squeezed and by +31 meV when stretched, so dE/d ln V is 1.53 eV and dE/dP is −20.6 meV per GPa.", "The least direct gap changes by −21 meV when squeezed and by +20 meV when stretched, so its dE/d ln V is 1.04 eV and its dE/dP is −14.0 meV per GPa.", "The integral of the spin density's size, which is 0.11 μB per atom, changes by −1.15% when squeezed and by +1.23% when stretched, so d ln m/d ln V is 0.60.", "Its elastic constants didn't settle whether the structure is mechanically stable, and these results are for it with its symmetry kept.", "The remaining notes are on the crystal's structure and ground state.", "Without a U, the gap in r²SCAN of a compound with moments on an open d shell can be several times too narrow."]}, "run_times": {"this_property": ["r²SCAN relaxation in a fixed cell, 9 runs (14 atoms, 189 k-points, spin-polarised): from 39 s (2 steps) to 87 s (5 steps) on 16 vCPUs (Intel Xeon), summing to 8.7 min.", "r²SCAN single point with band energies, 3 runs (14 atoms, 189 k-points, spin-polarised): from 26 s (bands at 99 k-points) to 36 s (bands at 97 k-points) on 16 vCPUs (Intel Xeon), summing to 97 s.", "Together these used 2.7 vCPU-hours."]}}